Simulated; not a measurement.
{"formula": "Cs3TcH8", "space_group": "I-42m", "property": "band gap under pressure", "method": {"name": "r²SCAN, from cells of slightly less and more volume with the shape and atoms relaxed, at 0 K", "program": "dft", "known_error": "In our tests of r²SCAN on nine mostly stiff crystals without moments, the gap's dE/d ln V was on average 1.0 eV from the measured one and its dE/dP 7 meV per GPa, though a soft crystal's error per GPa can be many times that."}, "notes": ["The remaining notes are on the crystal's structure and ground state.", "The gap in r²SCAN is typically 20 to 30% too narrow, by our tests."], "caution": "Some of these results are doubtful; see the notes after them.", "values": {"gap_slope_with_pressure_meV_per_GPa": 43.2, "gap_slope_with_log_volume_eV": -0.94, "least_direct_gap_slope_with_log_volume_eV": -0.94, "hydrostatic_bulk_modulus_GPa": 21.6}, "structure": {"cell": {"a": 6.885, "c": 8.622}, "sites": [["Cs", "2a", 0, 0, 0], ["Cs", "4d", 0, 0.5, 0.25], ["Tc", "2b", 0, 0, 0.5], ["H", "8i", 0.0987, 0.0987, 0.3396], ["H", "8i", 0.1728, 0.1728, 0.549]], "relaxed_in": "r²SCAN", "starting_structure": "a guess, made by putting other elements into another crystal's structure, and relaxing or resizing it with learned potentials"}, "ground_state": {"method": "r²SCAN", "program": "dft", "energy_above_hull_meV_per_atom": 0, "band_gap_eV": 2.2, "magnetic_order": "none"}, "notes_on_the_results": {"notes": ["With 2% less and more volume (steps of 0.02 in ln V), and the shape and atoms relaxed, the pressure changes by +0.45 and −0.41 GPa, which is a bulk modulus of 21.6 GPa. Each 1% of volume changes a by 0.31% and c by 0.37%.", "The r²SCAN gap changes by +19 meV when squeezed and by −19 meV when stretched, so dE/d ln V is −0.94 eV and dE/dP is 43.2 meV per GPa.", "The gap stays direct, so the least direct gap has nearly the same slope.", "A slope of under 1 eV in the volume is within the method's error, so even its sign is unsure."]}, "run_times": {"this_property": ["r²SCAN relaxation in a fixed cell, 5 runs (12 atoms, 192 k-points): from 6 s to 21 s (both of those: 3 steps) on 16 vCPUs, summing to 55 s.", "r²SCAN single point with band energies, 3 runs (12 atoms, 75 k-points, bands at 37 k-points): 16 to 22 s each on 4 vCPUs (Intel Xeon), summing to 59 s.", "Together these used 19 vCPU-minutes."]}}